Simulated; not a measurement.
{"formula": "Na2Fe(SO4)F3", "space_group": "P2_1/m", "property": "refractive index and optical absorption", "method": {"name": "r²SCAN+U by independent particles, moved to HSE06's gap, without excitons, local fields, phonons or spin–orbit coupling", "program": "dft", "known_error": "We have no test on magnets, and in our tests on 54 other crystals with direct gaps over 1.2 eV, it missed the refractive index measured below the gap by 3% on average."}, "notes": ["In a magnet one shift for all transitions is crude, and those within an ion's own shell, which colour many such crystals, are missing.", "The onsets share the error of HSE06's gap. In our tests on 44 magnetic insulators of 3d metals, HSE06 missed the measured gap, mostly an edge of absorption, by 0.7 eV on average, and was usually too wide.", "Coordinates of k are in the reciprocal axes of the conventional cell.", "The remaining notes are on the crystal's structure and ground state.", "In our tests on oxides, the gap in r²SCAN with a U missed measured ones by 0.5 eV on average, and was about as often too wide as too narrow.", "r²SCAN+U can choose the wrong magnetic order, or give one to a crystal that really has none."], "structure": {"cell": {"a": 5.665, "b": 7.385, "c": 6.907, "beta": 110.18}, "sites": [["Na", "2a", 0, 0, 0], ["Na", "2e", 0.0632, 0.25, 0.5921], ["Fe", "2d", 0.5, 0, 0.5], ["S", "2e", 0.5362, 0.25, 0.1191], ["O", "2e", 0.2745, 0.25, 0.9772], ["O", "2e", 0.7225, 0.25, 0.0181], ["O", "4f", 0.4204, 0.5858, 0.7442], ["F", "2e", 0.4556, 0.25, 0.5764], ["F", "4f", 0.147, 0.5063, 0.3496]], "relaxed_in": "r²SCAN+U (U = 2.5 eV on Fe)", "starting_structure": "a calculated one from the Materials Project"}, "values": {"refractive_index_at_long_wavelengths": 1.58, "electronic_permittivity": 2.49, "refractive_index_at_589_nm": 1.6, "refractive_index_at_589_nm_by_polarisation": {"at 34° from a": 1.57, "along b": 1.58, "at 14° from c": 1.65}, "birefringence_at_long_wavelengths": 0.057, "birefringence_at_589_nm": 0.077, "abbe_number": 29, "onset_of_direct_absorption_at_1_per_μm_eV": 3.9, "onset_above_band_gap_eV": 0.05, "onset_of_direct_absorption_at_10_per_μm_eV": 4.16, "direct_absorption_at_589_nm_per_μm": 0, "efficiency_of_an_ideal_solar_cell_0.5_μm_thick_by_direct_absorption_percent": 0.1}, "ground_state": {"method": "r²SCAN+U", "program": "dft", "energy_above_hull_meV_per_atom": 3, "magnetic_order": "antiferromagnetic"}, "notes_on_the_results": {"notes": ["Every transition is moved up by 1.17 eV, which makes the least direct gap 3.88 eV, as in HSE06. The band gap in HSE06 is 3.85 eV, and without phonons nothing is absorbed between the two.", "The transition across r²SCAN+U's least direct gap, at a point near k = (0.02, 0.21, −0.11), is forbidden or nearly so: its Kane energy 2|p|²/m is under 0.01 eV. No transition at that point up to 3.0 eV higher has a mean Kane energy of 1 eV.", "Some polarisation reaches 1 per μm at 3.89 eV, and at 4.19 eV all of them do, a spread of 0.31 eV. The first polarisation lies along b and the last nearly perpendicular to the bc plane, 90° apart.", "Up to 11 eV, the mean ε₂, smoothed, has 6 peaks, of which the lowest in energy and the most prominent are 1.2 at 4.3 eV, 1.0 at 5.1 eV, 1.1 at 6.6 eV and 0.89 at 8.1 eV."]}, "run_times": {"this_property": ["HSE06 single point with band energies (22 atoms, 24 k-points, bands at 6 k-points, spin-polarised): 63 s on 16 vCPUs (AMD EPYC).", "r²SCAN+U single point with independent-particle optics, 2 runs (22 atoms, 144 k-points, spin-polarised): 63 s (1 k-point for the optics, 44 empty bands) and 27 min (71 empty bands) on 16 vCPUs (AMD EPYC).", "Together these used 7.8 vCPU-hours."]}}